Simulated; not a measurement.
{"formula": "LaY7O12", "space_group": "C2/c", "property": "infrared spectrum", "method": {"name": "r²SCAN, from the harmonic vibrations at Γ and the Born charges", "program": "dft", "known_error": "In our tests of r²SCAN on 200 measured infrared and Raman lines of 41 crystals, half of the frequencies were within 1.6% and nine in ten within 7%, soft ones worst, but no intensity was compared with a measurement."}, "notes": ["By symmetry, the optical modes are 26Ag + 28Bg, seen in Raman spectra alone; and 31Au + 32Bu, seen in infrared spectra alone.", "The lines are at their harmonic, transverse frequencies. Stability away from Γ wasn't calculated. Intensities are areas, averaged over directions and for a mole of the formula as it's written. A relative one has the largest as 100, and is null where symmetry forbids the line. Brackets give the direction of the field that is absorbed. Only the main shares of the kinetic energy are given. A line with no motion named may still stretch bonds.", "The remaining notes are on the crystal's structure and ground state.", "The gap in r²SCAN is typically 20 to 30% too narrow, by our tests."], "caution": "Some of these results are doubtful; see the notes after them.", "values": {"infrared_active_lines": 63, "strongest_line_cm-1": 354, "its_intensity_km_per_mol": 2541, "total_intensity_km_per_mol": 16986, "highest_polar_longitudinal_frequency_cm-1": 614, "lines": [{"frequency_cm-1": 73, "symmetry": "Au (∥ b)", "relative_intensity": 0, "raman_active": false, "kinetic_energy": "La 76%, Y 18%"}, {"frequency_cm-1": 84, "symmetry": "Bu (⊥ b)", "relative_intensity": 1, "raman_active": false, "kinetic_energy": "La 71%, Y 21%"}, {"frequency_cm-1": 109, "symmetry": "Au (∥ b)", "relative_intensity": 0, "raman_active": false, "kinetic_energy": "Y 48%, La 44%"}, {"frequency_cm-1": 111, "symmetry": "Bu (⊥ b)", "relative_intensity": 0, "raman_active": false, "kinetic_energy": "Y 56%, La 36%"}, {"frequency_cm-1": 116, "symmetry": "Au (∥ b)", "relative_intensity": 0, "raman_active": false, "kinetic_energy": "Y 55%, La 38%"}, {"frequency_cm-1": 125, "symmetry": "Au (∥ b)", "relative_intensity": 0, "raman_active": false, "kinetic_energy": "Y 86%"}, {"frequency_cm-1": 126, "symmetry": "Bg", "relative_intensity": null, "raman_active": true, "kinetic_energy": "Y 92%"}, {"frequency_cm-1": 127, "symmetry": "Ag", "relative_intensity": null, "raman_active": true, "kinetic_energy": "Y 92%"}, {"frequency_cm-1": 127, "symmetry": "Bg", "relative_intensity": null, "raman_active": true, "kinetic_energy": "Y 92%"}, {"frequency_cm-1": 130, "symmetry": "Bu (⊥ b)", "relative_intensity": 0, "raman_active": false, "kinetic_energy": "Y 49%, La 44%"}, {"frequency_cm-1": 132, "symmetry": "Bg", "relative_intensity": null, "raman_active": true, "kinetic_energy": "Y 93%"}, {"frequency_cm-1": 134, "symmetry": "Ag", "relative_intensity": null, "raman_active": true, "kinetic_energy": "Y 92%"}, {"frequency_cm-1": 135, "symmetry": "Bg", "relative_intensity": null, "raman_active": true, "kinetic_energy": "Y 91%"}, {"frequency_cm-1": 142, "symmetry": "Au (∥ b)", "relative_intensity": 0, "raman_active": false, "kinetic_energy": "Y 76%, La 18%"}, {"frequency_cm-1": 148, "symmetry": "Bu (⊥ b)", "relative_intensity": 0, "raman_active": false, "kinetic_energy": "Y 70%, La 23%"}, {"frequency_cm-1": 152, "symmetry": "Ag", "relative_intensity": null, "raman_active": true, "kinetic_energy": "Y 88%"}, {"frequency_cm-1": 155, "symmetry": "Bu (⊥ b)", "relative_intensity": 0, "raman_active": false, "kinetic_energy": "Y 76%, La 19%"}, {"frequency_cm-1": 158, "symmetry": "Au (∥ b)", "relative_intensity": 0, "raman_active": false, "kinetic_energy": "Y 84%"}, {"frequency_cm-1": 159, "symmetry": "Bu (⊥ b)", "relative_intensity": 0, "raman_active": false, "kinetic_energy": "Y 89%"}, {"frequency_cm-1": 171, "symmetry": "Bu (⊥ b)", "relative_intensity": 0, "raman_active": false, "kinetic_energy": "Y 87%"}, {"frequency_cm-1": 171, "symmetry": "Au (∥ b)", "relative_intensity": 0, "raman_active": false, "kinetic_energy": "Y 83%"}, {"frequency_cm-1": 176, "symmetry": "Bu (⊥ b)", "relative_intensity": 0, "raman_active": false, "kinetic_energy": "Y 92%"}, {"frequency_cm-1": 179, "symmetry": "Ag", "relative_intensity": null, "raman_active": true, "kinetic_energy": "Y 92%"}, {"frequency_cm-1": 180, "symmetry": "Bg", "relative_intensity": null, "raman_active": true, "kinetic_energy": "Y 91%"}, {"frequency_cm-1": 181, "symmetry": "Bg", "relative_intensity": null, "raman_active": true, "kinetic_energy": "Y 91%"}, {"frequency_cm-1": 185, "symmetry": "Bu (⊥ b)", "relative_intensity": 0, "raman_active": false, "kinetic_energy": "Y 94%"}, {"frequency_cm-1": 185, "symmetry": "Au (∥ b)", "relative_intensity": 0, "raman_active": false, "kinetic_energy": "Y 91%"}, {"frequency_cm-1": 186, "symmetry": "Bu (⊥ b)", "relative_intensity": 0, "raman_active": false, "kinetic_energy": "Y 86%"}, {"frequency_cm-1": 193, "symmetry": "Ag", "relative_intensity": null, "raman_active": true, "kinetic_energy": "Y 90%"}, {"frequency_cm-1": 194, "symmetry": "Ag", "relative_intensity": null, "raman_active": true, "kinetic_energy": "Y 90%"}, {"frequency_cm-1": 214, "symmetry": "Au (∥ b)", "relative_intensity": 2, "raman_active": false, "kinetic_energy": "Y 57%, La 30%"}, {"frequency_cm-1": 220, "symmetry": "Bg", "relative_intensity": null, "raman_active": true, "kinetic_energy": "Y 87%"}, {"frequency_cm-1": 221, "symmetry": "Au (∥ b)", "relative_intensity": 0, "raman_active": false, "kinetic_energy": "Y 78%"}, {"frequency_cm-1": 222, "symmetry": "Bu (⊥ b)", "relative_intensity": 6, "raman_active": false, "kinetic_energy": "Y 67%, O 24%"}, {"frequency_cm-1": 223, "symmetry": "Bu (⊥ b)", "relative_intensity": 2, "raman_active": false, "kinetic_energy": "Y 59%, La 22%, O 19%"}, {"frequency_cm-1": 224, "symmetry": "Au (∥ b)", "relative_intensity": 2, "raman_active": false, "kinetic_energy": "Y 69%, La 19%"}, {"frequency_cm-1": 224, "symmetry": "Ag", "relative_intensity": null, "raman_active": true, "kinetic_energy": "Y 88%"}, {"frequency_cm-1": 227, "symmetry": "Bg", "relative_intensity": null, "raman_active": true, "kinetic_energy": "Y 89%"}, {"frequency_cm-1": 233, "symmetry": "Bg", "relative_intensity": null, "raman_active": true, "kinetic_energy": "Y 86%"}, {"frequency_cm-1": 234, "symmetry": "Au (∥ b)", "relative_intensity": 1, "raman_active": false, "kinetic_energy": "Y 80%, O 20%"}, {"frequency_cm-1": 235, "symmetry": "Ag", "relative_intensity": null, "raman_active": true, "kinetic_energy": "Y 88%"}, {"frequency_cm-1": 236, "symmetry": "Bg", "relative_intensity": null, "raman_active": true, "kinetic_energy": "Y 88%"}, {"frequency_cm-1": 270, "symmetry": "Bu (⊥ b)", "relative_intensity": 80, "raman_active": false, "kinetic_energy": "O 66%, Y 29%", "motion": "stretches Y–O"}, {"frequency_cm-1": 274, "symmetry": "Au (∥ b)", "relative_intensity": 71, "raman_active": false, "kinetic_energy": "O 64%, Y 34%", "motion": "stretches Y–O"}, {"frequency_cm-1": 275, "symmetry": "Bu (⊥ b)", "relative_intensity": 45, "raman_active": false, "kinetic_energy": "O 58%, Y 40%", "motion": "stretches Y–O"}, {"frequency_cm-1": 283, "symmetry": "Au (∥ b)", "relative_intensity": 10, "raman_active": false, "kinetic_energy": "Y 73%, O 22%"}, {"frequency_cm-1": 283, "symmetry": "Bu (⊥ b)", "relative_intensity": 28, "raman_active": false, "kinetic_energy": "Y 61%, O 36%"}, {"frequency_cm-1": 284, "symmetry": "Bu (⊥ b)", "relative_intensity": 13, "raman_active": false, "kinetic_energy": "Y 77%, O 17%"}, {"frequency_cm-1": 285, "symmetry": "Bg", "relative_intensity": null, "raman_active": true, "kinetic_energy": "O 91%", "motion": "stretches Y–O"}, {"frequency_cm-1": 290, "symmetry": "Au (∥ b)", "relative_intensity": 2, "raman_active": false, "kinetic_energy": "O 86%"}, {"frequency_cm-1": 290, "symmetry": "Ag", "relative_intensity": null, "raman_active": true, "kinetic_energy": "O 92%", "motion": "stretches Y–O"}, {"frequency_cm-1": 293, "symmetry": "Bg", "relative_intensity": null, "raman_active": true, "kinetic_energy": "O 94%", "motion": "stretches Y–O"}, {"frequency_cm-1": 296, "symmetry": "Bg", "relative_intensity": null, "raman_active": true, "kinetic_energy": "O 91%", "motion": "stretches Y–O"}, {"frequency_cm-1": 296, "symmetry": "Ag", "relative_intensity": null, "raman_active": true, "kinetic_energy": "O 94%", "motion": "stretches Y–O"}, {"frequency_cm-1": 303, "symmetry": "Bg", "relative_intensity": null, "raman_active": true, "kinetic_energy": "O 93%", "motion": "stretches Y–O"}, {"frequency_cm-1": 303, "symmetry": "Bu (⊥ b)", "relative_intensity": 4, "raman_active": false, "kinetic_energy": "O 85%", "motion": "stretches Y–O"}, {"frequency_cm-1": 304, "symmetry": "Bu (⊥ b)", "relative_intensity": 5, "raman_active": false, "kinetic_energy": "O 82%, Y 17%", "motion": "stretches Y–O"}, {"frequency_cm-1": 306, "symmetry": "Au (∥ b)", "relative_intensity": 0, "raman_active": false, "kinetic_energy": "O 88%"}, {"frequency_cm-1": 310, "symmetry": "Ag", "relative_intensity": null, "raman_active": true, "kinetic_energy": "O 97%", "motion": "stretches Y–O"}, {"frequency_cm-1": 312, "symmetry": "Ag", "relative_intensity": null, "raman_active": true, "kinetic_energy": "O 96%", "motion": "stretches Y–O"}, {"frequency_cm-1": 312, "symmetry": "Bu (⊥ b)", "relative_intensity": 16, "raman_active": false, "kinetic_energy": "O 84%, Y 15%", "motion": "stretches Y–O"}, {"frequency_cm-1": 315, "symmetry": "Au (∥ b)", "relative_intensity": 28, "raman_active": false, "kinetic_energy": "O 89%", "motion": "stretches Y–O"}, {"frequency_cm-1": 317, "symmetry": "Bu (⊥ b)", "relative_intensity": 29, "raman_active": false, "kinetic_energy": "O 90%", "motion": "stretches Y–O"}, {"frequency_cm-1": 332, "symmetry": "Bg", "relative_intensity": null, "raman_active": true, "kinetic_energy": "O 95%"}, {"frequency_cm-1": 332, "symmetry": "Bu (⊥ b)", "relative_intensity": 4, "raman_active": false, "kinetic_energy": "O 89%"}, {"frequency_cm-1": 334, "symmetry": "Au (∥ b)", "relative_intensity": 3, "raman_active": false, "kinetic_energy": "O 92%"}, {"frequency_cm-1": 335, "symmetry": "Ag", "relative_intensity": null, "raman_active": true, "kinetic_energy": "O 95%", "motion": "stretches Y–O"}, {"frequency_cm-1": 337, "symmetry": "Bu (⊥ b)", "relative_intensity": 10, "raman_active": false, "kinetic_energy": "O 90%"}, {"frequency_cm-1": 338, "symmetry": "Au (∥ b)", "relative_intensity": 0, "raman_active": false, "kinetic_energy": "O 96%", "motion": "stretches Y–O"}, {"frequency_cm-1": 340, "symmetry": "Au (∥ b)", "relative_intensity": 1, "raman_active": false, "kinetic_energy": "O 92%", "motion": "stretches Y–O"}, {"frequency_cm-1": 340, "symmetry": "Bg", "relative_intensity": null, "raman_active": true, "kinetic_energy": "O 96%", "motion": "stretches Y–O"}, {"frequency_cm-1": 349, "symmetry": "Ag", "relative_intensity": null, "raman_active": true, "kinetic_energy": "O 93%", "motion": "stretches Y–O"}, {"frequency_cm-1": 354, "symmetry": "Bu (⊥ b)", "relative_intensity": 100, "raman_active": false, "kinetic_energy": "O 87%"}, {"frequency_cm-1": 357, "symmetry": "Au (∥ b)", "relative_intensity": 87, "raman_active": false, "kinetic_energy": "O 88%", "motion": "stretches Y–O"}, {"frequency_cm-1": 360, "symmetry": "Bg", "relative_intensity": null, "raman_active": true, "kinetic_energy": "O 94%", "motion": "stretches Y–O"}, {"frequency_cm-1": 360, "symmetry": "Bu (⊥ b)", "relative_intensity": 68, "raman_active": false, "kinetic_energy": "O 88%", "motion": "stretches Y–O"}, {"frequency_cm-1": 364, "symmetry": "Ag", "relative_intensity": null, "raman_active": true, "kinetic_energy": "O 93%"}, {"frequency_cm-1": 366, "symmetry": "Ag", "relative_intensity": null, "raman_active": true, "kinetic_energy": "O 92%", "motion": "stretches Y–O"}, {"frequency_cm-1": 371, "symmetry": "Ag", "relative_intensity": null, "raman_active": true, "kinetic_energy": "O 95%", "motion": "stretches Y–O"}, {"frequency_cm-1": 372, "symmetry": "Bg", "relative_intensity": null, "raman_active": true, "kinetic_energy": "O 94%", "motion": "stretches Y–O"}, {"frequency_cm-1": 378, "symmetry": "Au (∥ b)", "relative_intensity": 0, "raman_active": false, "kinetic_energy": "O 92%"}, {"frequency_cm-1": 381, "symmetry": "Au (∥ b)", "relative_intensity": 1, "raman_active": false, "kinetic_energy": "O 92%", "motion": "stretches Y–O"}, {"frequency_cm-1": 386, "symmetry": "Bg", "relative_intensity": null, "raman_active": true, "kinetic_energy": "O 94%", "motion": "stretches Y–O"}, {"frequency_cm-1": 389, "symmetry": "Ag", "relative_intensity": null, "raman_active": true, "kinetic_energy": "O 94%", "motion": "stretches Y–O"}, {"frequency_cm-1": 390, "symmetry": "Bg", "relative_intensity": null, "raman_active": true, "kinetic_energy": "O 92%", "motion": "stretches Y–O"}, {"frequency_cm-1": 394, "symmetry": "Bu (⊥ b)", "relative_intensity": 8, "raman_active": false, "kinetic_energy": "O 96%"}, {"frequency_cm-1": 395, "symmetry": "Bu (⊥ b)", "relative_intensity": 2, "raman_active": false, "kinetic_energy": "O 98%", "motion": "stretches Y–O"}, {"frequency_cm-1": 395, "symmetry": "Au (∥ b)", "relative_intensity": 2, "raman_active": false, "kinetic_energy": "O 98%"}, {"frequency_cm-1": 409, "symmetry": "Ag", "relative_intensity": null, "raman_active": true, "kinetic_energy": "O 96%", "motion": "stretches Y–O"}, {"frequency_cm-1": 422, "symmetry": "Bg", "relative_intensity": null, "raman_active": true, "kinetic_energy": "O 95%", "motion": "stretches Y–O"}, {"frequency_cm-1": 423, "symmetry": "Bg", "relative_intensity": null, "raman_active": true, "kinetic_energy": "O 95%", "motion": "stretches Y–O"}, {"frequency_cm-1": 426, "symmetry": "Bu (⊥ b)", "relative_intensity": 4, "raman_active": false, "kinetic_energy": "O 98%", "motion": "stretches Y–O"}, {"frequency_cm-1": 426, "symmetry": "Ag", "relative_intensity": null, "raman_active": true, "kinetic_energy": "O 95%", "motion": "stretches Y–O"}, {"frequency_cm-1": 429, "symmetry": "Au (∥ b)", "relative_intensity": 0, "raman_active": false, "kinetic_energy": "O 94%", "motion": "stretches Y–O"}, {"frequency_cm-1": 441, "symmetry": "Au (∥ b)", "relative_intensity": 2, "raman_active": false, "kinetic_energy": "O 98%", "motion": "stretches Y–O"}, {"frequency_cm-1": 448, "symmetry": "Bu (⊥ b)", "relative_intensity": 2, "raman_active": false, "kinetic_energy": "O 98%", "motion": "stretches Y–O"}, {"frequency_cm-1": 449, "symmetry": "Bg", "relative_intensity": null, "raman_active": true, "kinetic_energy": "O 98%", "motion": "stretches Y–O"}, {"frequency_cm-1": 451, "symmetry": "Ag", "relative_intensity": null, "raman_active": true, "kinetic_energy": "O 98%", "motion": "stretches Y–O"}, {"frequency_cm-1": 457, "symmetry": "Bg", "relative_intensity": null, "raman_active": true, "kinetic_energy": "O 98%", "motion": "stretches Y–O"}, {"frequency_cm-1": 468, "symmetry": "Bu (⊥ b)", "relative_intensity": 0, "raman_active": false, "kinetic_energy": "O 99%", "motion": "stretches Y–O"}, {"frequency_cm-1": 468, "symmetry": "Au (∥ b)", "relative_intensity": 0, "raman_active": false, "kinetic_energy": "O 98%", "motion": "stretches Y–O"}, {"frequency_cm-1": 472, "symmetry": "Bu (⊥ b)", "relative_intensity": 0, "raman_active": false, "kinetic_energy": "O 99%", "motion": "stretches Y–O"}, {"frequency_cm-1": 496, "symmetry": "Au (∥ b)", "relative_intensity": 0, "raman_active": false, "kinetic_energy": "O 96%", "motion": "stretches Y–O"}, {"frequency_cm-1": 521, "symmetry": "Bg", "relative_intensity": null, "raman_active": true, "kinetic_energy": "O 94%"}, {"frequency_cm-1": 527, "symmetry": "Ag", "relative_intensity": null, "raman_active": true, "kinetic_energy": "O 94%"}, {"frequency_cm-1": 532, "symmetry": "Bg", "relative_intensity": null, "raman_active": true, "kinetic_energy": "O 95%", "motion": "stretches Y–O"}, {"frequency_cm-1": 547, "symmetry": "Bu (⊥ b)", "relative_intensity": 9, "raman_active": false, "kinetic_energy": "O 94%", "motion": "stretches Y–O"}, {"frequency_cm-1": 548, "symmetry": "Au (∥ b)", "relative_intensity": 8, "raman_active": false, "kinetic_energy": "O 94%", "motion": "stretches Y–O"}, {"frequency_cm-1": 549, "symmetry": "Bu (⊥ b)", "relative_intensity": 8, "raman_active": false, "kinetic_energy": "O 94%", "motion": "stretches Y–O"}, {"frequency_cm-1": 551, "symmetry": "Ag", "relative_intensity": null, "raman_active": true, "kinetic_energy": "O 99%"}, {"frequency_cm-1": 560, "symmetry": "Ag", "relative_intensity": null, "raman_active": true, "kinetic_energy": "O 100%", "motion": "stretches Y–O"}, {"frequency_cm-1": 561, "symmetry": "Ag", "relative_intensity": null, "raman_active": true, "kinetic_energy": "O 100%", "motion": "stretches Y–O"}, {"frequency_cm-1": 575, "symmetry": "Au (∥ b)", "relative_intensity": 0, "raman_active": false, "kinetic_energy": "O 95%", "motion": "stretches Y–O"}, {"frequency_cm-1": 577, "symmetry": "Au (∥ b)", "relative_intensity": 0, "raman_active": false, "kinetic_energy": "O 95%", "motion": "stretches Y–O"}, {"frequency_cm-1": 577, "symmetry": "Bg", "relative_intensity": null, "raman_active": true, "kinetic_energy": "O 95%", "motion": "stretches Y–O"}, {"frequency_cm-1": 587, "symmetry": "Ag", "relative_intensity": null, "raman_active": true, "kinetic_energy": "O 96%", "motion": "stretches Y–O"}, {"frequency_cm-1": 588, "symmetry": "Bg", "relative_intensity": null, "raman_active": true, "kinetic_energy": "O 95%", "motion": "stretches Y–O"}]}, "structure": {"cell": {"a": 15.083, "b": 10.706, "c": 10.697, "beta": 134.75}, "sites": [["La", "4a", 0, 0, 0], ["Y", "4b", 0, 0.5, 0], ["Y", "4e", 0, 0.2235, 0.25], ["Y", "4e", 0, 0.7151, 0.25], ["Y", "8f", 0.2194, 0.2513, 0.721], ["Y", "8f", 0.2463, 0.4982, 0.5269], ["O", "8f", 0.0967, 0.3718, 0.4577], ["O", "8f", 0.1067, 0.1333, 0.7555], ["O", "8f", 0.1278, 0.3584, 0.0296], ["O", "8f", 0.1333, 0.1453, 0.2381], ["O", "8f", 0.1407, 0.404, 0.7699], ["O", "8f", 0.1463, 0.107, 0.5146]], "relaxed_in": "r²SCAN", "starting_structure": "an ordered model of a disordered alloy, made by putting other elements into a structure from the Materials Project or the Crystallography Open Database and relaxing it with the learned potential PET-OMat"}, "ground_state": {"method": "r²SCAN", "program": "dft", "energy_above_hull_meV_per_atom": 13, "magnetic_order": "none"}, "notes_on_the_results": {"notes": ["The second strongest line, at 357 cm⁻¹, is 87% as strong as the strongest, so a small error could make them change places.", "The Born charges, as means over directions and each element's atoms, are 4.04 for La, 3.65 for Y and −2.46 for O."]}, "run_times": {"this_property": ["r²SCAN DFPT Γ-point phonons, permittivity and Born charges with their ground state (40 atoms, 24 k-points, further k-points of its own for the field's response): 3.0 min on 16 vCPUs (AMD EPYC)."]}}